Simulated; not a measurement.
{"material": "amorphous SiO₂/largely crystalline HfO₂ with an oxide layer of 75% Y and 25% Rb", "family": "dipole layers between amorphous silica and largely crystalline hafnia", "design": {"dopant": "Y", "codopant": "Rb", "share": 25}, "added_cations_1e14_per_cm2": {"Rb": 1.81, "Y": 5.44}, "method": "Learned potentials made this structure. NEP89 quenched the two films, and PET-MAD relaxed them, and then, with every mass set to 25 u, melted the middle of the stack at 5000 K, held it at 3200 K for 4.5 ps, cooled it to 1400 K in 9 ps and then to 100 K, and relaxed it. r²SCAN at 500 eV (PAW, Γ point, dipole correction) then relaxed it for up to 12 steps, towards 0.12 eV/Å. Atoms tagged 0 stayed where the potentials put them, and those tagged 2 moved as one body. The undoped stacks' and crystalline oxides' values were calculated beforehand in the DFT code, with the same PAW files. A threshold shift is the vacuum step of a blank, which is the same stack with a layer of HfO₂, less this stack's.", "check_against_measurements": "This method missed its check: for six elements, differences between mean shifts were 0.32 V off, where 0.25 was allowed and predicting no change gives 0.44. That supports a large change's direction, and not its size. The other quantities are unchecked. No measured shift was compared for Rb. Measured with Y alone, in other stacks: −0.14 V for 0.1 nm of its oxide, and −0.22 V for 0.7 nm (Zheng et al., IEEE Transactions on Electron Devices, 2022).", "limits": "There is no silicon channel, gate metal or fixed charge, and the layer was put at the interface by hand. The potentials have no explicit long-range electrostatics. PET-MAD's energies favour large dipoles more than r²SCAN's do, so it probably exaggerates differences between layers. The slab's free faces can set its gap. The melt's height is fixed by an assumed volume for each oxide, which the added thickness mostly repeats.", "note": "This is one small glass. Its step scatters from glass to glass by 0.6 to 1.2 V, depending on the layer, so only the mean of many is a prediction. A state's shares are as the DFT code divides it among the atoms, and another division would give other shares.", "zero_of_the_shifts": "The blank only adds HfO₂ to HfO₂, which should shift nothing, yet its vacuum step lies 0.26 ± 0.05 V from that of the stack with no layer, for an unknown cause. So the zero of these shifts is unsure by about that much, and those from the blank were mostly more negative than the measured ones.", "threshold_shift_of_all_cells_V": {"mean": -1.014, "standard_error": 0.09, "cells": 125, "mean_from_the_stack_with_no_layer": -0.749}, "r2SCAN": {"vacuum_step_hafnia_less_silica_eV": -0.814, "slab_gap_eV": 4.155, "highest_filled_state_shares": {"O": 0.94, "Si": 0.0, "Hf": 0.04, "Y": 0.02, "Rb": 0.01}, "lowest_empty_state_shares": {"O": 0.56, "Si": 0.08, "Hf": 0.05, "Y": 0.26, "Rb": 0.04}, "threshold_shift_V": -0.213, "largest_force_left_eV_per_angstrom": 0.081, "dopants": {"Rb": {"effective_coordination_number": 7.53, "oxygen_bond_angstrom": 3.076, "share_of_its_oxygens_on_Si": 0.56, "share_of_its_oxygens_on_Hf": 0.44}, "Y": {"effective_coordination_number": 5.09, "oxygen_bond_angstrom": 2.239, "share_of_its_oxygens_on_Si": 0.3, "share_of_its_oxygens_on_Hf": 0.65}}, "Si_O_Si_bridges": 45, "oxygens_on_one_Si": 6, "O_O_bonds": 0}, "structure_from_the_learned_potentials": {"cell_angstrom": [10.5, 10.5, 29.0], "elements": "O Si O Si O O O O O O Si O Si O O O O Si O Si O O O Si O O Si O O O O Si Si Si O O Si O Si O O O O O O O Si Si Si O Si O Si Si O Si O O O O Si O Si Si O O O O O O Si O O Hf O O O O O O O Hf O O Hf O O Hf Hf Hf Hf O O O O O Hf O O O O O Hf O Hf Hf Hf O Hf O Hf Hf O O O Hf O Hf Hf O O O O Hf O O O O O O Hf O O Hf O O Hf O O Hf Hf O O O Y O O O Y O Rb Y O O O O Rb O Y Y Y O", "tags": "100011000101101101011011100110011111000111001110001001111000010000000100112112122211122211122211212112212121122112112112212212222112221121122211111111111111111111", "positions_angstrom": [[1.548, 3.844, 9.635], [8.499, 0.38, 6.404], [6.005, 5.307, 7.997], [9.253, 5.872, 6.94], [6.155, 2.434, 11.681], [7.152, 3.606, 9.631], [2.183, 1.842, 8.185], [8.112, 10.235, 7.848], [0.698, 2.908, 6.265], [5.879, 9.274, 9.53], [9.8, 2.844, 7.112], [0.125, 5.776, 10.225], [1.042, 2.322, 9.272], [5.594, 0.103, 7.378], [3.849, 3.406, 12.454], [8.788, 2.128, 11.164], [1.512, 9.627, 7.854], [5.575, 8.72, 11.044], [10.091, 1.973, 8.448], [9.327, 6.653, 9.86], [4.656, 4.024, 10.061], [7.318, 10.379, 5.392], [6.889, 1.054, 9.616], [5.144, 3.698, 11.594], [6.299, 9.601, 12.154], [7.854, 5.862, 6.107], [1.434, 7.113, 6.09], [10.006, 10.282, 11.6], [2.678, 8.53, 9.786], [1.994, 0.681, 5.825], [9.397, 4.352, 7.478], [10.198, 8.719, 11.917], [10.102, 1.374, 11.774], [2.602, 3.996, 13.381], [9.411, 8.388, 13.258], [5.958, 4.973, 12.229], [5.011, 2.874, 6.19], [5.503, 6.865, 5.889], [4.252, 7.87, 5.897], [9.565, 8.088, 10.538], [4.042, 8.397, 11.768], [0.887, 1.672, 10.751], [9.069, 6.907, 8.203], [4.816, 9.271, 5.181], [1.326, 8.309, 12.009], [2.593, 6.165, 10.922], [6.977, 6.223, 11.779], [2.5, 8.381, 8.246], [2.096, 2.129, 6.581], [8.59, 2.023, 6.382], [2.631, 7.77, 11.193], [5.71, 4.23, 5.608], [5.738, 3.947, 8.873], [1.42, 5.001, 10.78], [6.054, 7.183, 10.894], [7.328, 2.263, 10.538], [1.396, 4.342, 12.277], [1.685, 7.072, 7.71], [0.053, 6.23, 5.972], [9.991, 10.393, 6.098], [1.025, 9.971, 6.324], [7.199, 6.785, 13.283], [6.66, 10.376, 8.56], [6.28, 5.552, 6.396], [3.852, 8.416, 7.364], [5.303, 1.534, 5.308], [3.381, 3.003, 6.156], [5.571, 2.79, 7.734], [1.128, 8.597, 5.495], [2.327, 2.775, 14.37], [5.718, 0.02, 5.755], [2.946, 6.941, 5.404], [3.264, 8.179, 17.145], [8.241, 9.106, 18.462], [6.483, 9.237, 21.999], [6.212, 2.804, 18.486], [1.035, 7.746, 15.95], [6.48, 3.99, 22.0], [9.977, 5.025, 18.271], [8.233, 3.664, 23.811], [8.233, 8.915, 23.812], [4.731, 5.104, 22.294], [4.719, 0.277, 16.048], [0.912, 2.404, 19.252], [10.01, 1.064, 19.684], [9.982, 9.238, 21.995], [1.239, 1.222, 23.759], [8.231, 10.353, 22.286], [1.429, 4.167, 18.485], [2.829, 1.206, 19.603], [8.18, 3.962, 18.431], [9.985, 1.264, 21.804], [4.733, 1.222, 23.758], [2.979, 3.991, 22.001], [8.45, 2.419, 19.672], [9.71, 7.868, 17.89], [4.733, 10.352, 22.286], [4.719, 0.528, 20.101], [1.23, 3.662, 23.819], [1.13, 0.278, 15.949], [8.225, 7.789, 19.964], [6.482, 6.514, 21.809], [2.981, 7.768, 23.39], [8.223, 5.284, 20.147], [2.981, 2.515, 23.386], [4.816, 4.335, 17.795], [9.982, 2.518, 23.387], [1.466, 4.216, 16.545], [1.207, 9.115, 17.314], [1.227, 8.915, 23.813], [1.232, 5.102, 22.293], [10.008, 6.661, 19.569], [4.717, 5.735, 16.286], [2.984, 1.268, 21.798], [6.688, 0.088, 17.996], [3.092, 6.888, 19.722], [4.728, 3.662, 23.814], [6.434, 6.681, 19.615], [5.041, 8.99, 16.949], [9.985, 3.987, 22.0], [8.225, 1.225, 23.756], [1.237, 5.399, 20.176], [1.238, 6.474, 23.762], [1.231, 10.354, 22.285], [1.366, 7.823, 19.21], [2.986, 6.518, 21.806], [2.98, 9.242, 22.004], [9.981, 6.514, 21.809], [8.234, 6.474, 23.764], [2.683, 0.137, 18.011], [6.574, 1.246, 19.682], [6.48, 1.264, 21.8], [4.733, 8.912, 23.812], [6.483, 7.766, 23.391], [8.487, 2.881, 16.689], [8.196, 10.439, 20.151], [9.982, 7.77, 23.388], [4.814, 5.326, 20.084], [1.216, 0.055, 20.244], [6.48, 2.517, 23.384], [8.234, 5.104, 22.291], [4.732, 6.471, 23.768], [5.673, 8.255, 15.162], [3.268, 2.892, 18.458], [2.982, 1.735, 16.268], [4.761, 7.908, 19.613], [4.857, 3.068, 16.231], [7.95, 0.364, 15.129], [6.522, 1.619, 16.371], [3.015, 5.522, 18.223], [9.401, 6.196, 15.432], [7.419, 9.117, 13.88], [3.121, 5.432, 14.016], [10.276, 1.74, 13.306], [9.858, 10.453, 18.016], [6.665, 7.996, 17.842], [2.93, 0.497, 12.758], [8.196, 5.88, 10.783], [9.861, 1.402, 15.394], [5.242, 6.25, 14.35], [2.478, 6.18, 16.112], [6.664, 5.285, 18.066]]}, "structure_after_r2SCAN": {"cell_angstrom": [10.5, 10.5, 29.0], "elements": "O Si O Si O O O O O O Si O Si O O O O Si O Si O O O Si O O Si O O O O Si Si Si O O Si O Si O O O O O O O Si Si Si O Si O Si Si O Si O O O O Si O Si Si O O O O O O Si O O Hf O O O O O O O Hf O O Hf O O Hf Hf Hf Hf O O O O O Hf O O O O O Hf O Hf Hf Hf O Hf O Hf Hf O O O Hf O Hf Hf O O O O Hf O O O O O O Hf O O Hf O O Hf O O Hf Hf O O O Y O O O Y O Rb Y O O O O Rb O Y Y Y O", "tags": "100011000101101101011011100110011111000111001110001001111000010000000100112112122211122211122211212112212121122112112112212212222112221121122211111111111111111111", "positions_angstrom": [[1.537, 3.894, 9.473], [8.499, 0.38, 6.404], [6.005, 5.307, 7.997], [9.253, 5.872, 6.94], [6.22, 2.447, 11.711], [7.16, 3.593, 9.623], [2.183, 1.842, 8.185], [8.112, 10.235, 7.848], [0.698, 2.908, 6.265], [5.89, 9.237, 9.47], [9.8, 2.844, 7.112], [0.241, 5.897, 10.12], [1.046, 2.351, 9.236], [5.594, 0.103, 7.378], [3.899, 3.421, 12.446], [8.805, 2.001, 11.079], [1.512, 9.627, 7.854], [5.66, 8.666, 10.98], [10.091, 1.973, 8.448], [9.393, 6.699, 9.829], [4.668, 3.992, 10.062], [7.318, 10.379, 5.392], [6.814, 1.056, 9.612], [5.195, 3.7, 11.593], [6.392, 9.563, 12.059], [7.854, 5.862, 6.107], [1.434, 7.113, 6.09], [10.281, 10.285, 11.621], [2.745, 8.569, 9.78], [1.994, 0.681, 5.825], [9.397, 4.352, 7.478], [10.304, 8.702, 11.882], [10.169, 1.387, 11.727], [2.617, 4.114, 13.237], [9.492, 8.389, 13.2], [6.032, 4.993, 12.149], [5.011, 2.874, 6.19], [5.503, 6.865, 5.889], [4.252, 7.87, 5.897], [9.598, 8.144, 10.504], [4.147, 8.257, 11.759], [0.933, 1.756, 10.722], [9.069, 6.907, 8.203], [4.816, 9.271, 5.181], [1.401, 8.175, 11.965], [2.722, 6.134, 10.726], [7.084, 6.208, 11.697], [2.5, 8.381, 8.246], [2.096, 2.129, 6.581], [8.59, 2.023, 6.382], [2.72, 7.706, 11.132], [5.71, 4.23, 5.608], [5.738, 3.947, 8.873], [1.492, 5.038, 10.623], [6.174, 7.148, 10.772], [7.337, 2.242, 10.522], [1.431, 4.38, 12.102], [1.685, 7.072, 7.71], [0.053, 6.23, 5.972], [9.991, 10.393, 6.098], [1.025, 9.971, 6.324], [7.285, 6.84, 13.166], [6.66, 10.376, 8.56], [6.28, 5.552, 6.396], [3.852, 8.416, 7.364], [5.303, 1.534, 5.308], [3.381, 3.003, 6.156], [5.571, 2.79, 7.734], [1.128, 8.597, 5.495], [2.253, 2.976, 14.282], [5.718, 0.02, 5.755], [2.946, 6.941, 5.404], [3.304, 8.407, 16.818], [8.364, 9.451, 18.029], [6.594, 9.606, 21.576], [6.303, 3.101, 18.093], [1.13, 8.074, 15.495], [6.592, 4.359, 21.577], [10.023, 5.377, 17.924], [8.345, 4.033, 23.388], [8.344, 9.285, 23.388], [4.842, 5.474, 21.87], [4.858, 0.485, 15.699], [0.966, 2.669, 18.584], [10.099, 1.42, 19.253], [10.093, 9.608, 21.572], [1.351, 1.591, 23.335], [8.343, 10.722, 21.862], [1.484, 4.512, 18.046], [2.944, 1.517, 19.202], [8.261, 4.273, 18.059], [10.096, 1.633, 21.381], [4.845, 1.591, 23.335], [3.091, 4.36, 21.578], [8.536, 2.758, 19.317], [9.916, 8.277, 17.513], [4.845, 10.721, 21.863], [4.826, 0.861, 19.72], [1.342, 4.031, 23.395], [1.356, 0.47, 15.628], [8.355, 8.129, 19.529], [6.594, 6.884, 21.386], [3.093, 8.137, 22.967], [8.273, 5.627, 19.744], [3.093, 2.884, 22.962], [4.906, 4.605, 17.364], [10.094, 2.887, 22.963], [1.367, 4.75, 16.145], [1.344, 9.341, 16.925], [1.339, 9.284, 23.389], [1.343, 5.472, 21.87], [10.143, 7.017, 19.181], [4.776, 5.977, 15.89], [3.096, 1.637, 21.375], [6.726, 0.354, 17.654], [3.248, 7.199, 19.266], [4.839, 4.031, 23.391], [6.597, 6.989, 19.163], [5.11, 9.247, 16.747], [10.097, 4.356, 21.576], [8.336, 1.594, 23.332], [1.338, 5.698, 19.757], [1.35, 6.844, 23.339], [1.342, 10.724, 21.862], [1.486, 8.122, 18.887], [3.098, 6.887, 21.383], [3.092, 9.612, 21.58], [10.093, 6.883, 21.385], [8.345, 6.843, 23.341], [2.941, 0.349, 17.686], [6.68, 1.564, 19.287], [6.592, 1.634, 21.376], [4.845, 9.281, 23.388], [6.594, 8.135, 22.967], [8.577, 3.142, 16.362], [8.321, 10.766, 19.725], [10.094, 8.139, 22.964], [4.918, 5.727, 19.68], [1.303, 0.426, 19.811], [6.592, 2.886, 22.96], [8.345, 5.473, 21.868], [4.844, 6.841, 23.345], [5.683, 8.483, 14.925], [3.352, 3.186, 18.028], [3.174, 1.889, 15.972], [4.906, 8.268, 18.97], [4.968, 3.302, 15.832], [8.094, 0.472, 14.976], [6.627, 1.862, 15.983], [3.12, 5.79, 17.818], [9.552, 6.198, 15.075], [7.53, 9.207, 13.816], [3.126, 5.609, 13.698], [10.303, 1.856, 13.221], [9.877, 10.892, 17.527], [6.882, 8.266, 17.371], [2.682, 0.356, 12.89], [8.33, 5.847, 10.752], [9.977, 1.566, 15.331], [5.216, 6.578, 13.98], [2.539, 6.501, 15.714], [6.752, 5.575, 17.65]]}, "run_times": ["melt and quench of 2 cells with the learned potential PET-MAD, 64 runs (162 atoms): 2,376 to 4,956 s each on 4 vCPUs (AMD EPYC, Intel Xeon).", "r²SCAN relaxation, 126 runs (162 atoms): 130 to 880 s each on 16 vCPUs (AMD EPYC, Intel Xeon).", "HSE06 single point, 4 runs (162 atoms): 788 to 1,684 s each on 16 vCPUs (Intel Xeon)."]}